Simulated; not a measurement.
{"formula": "Li4GeO4", "space_group": "Cmcm", "property": "pair of antisites", "of": {"defect": "Ge and Li on each other's sites", "ends_as": "another defect, in which an exchanged atom lies far from the site that it was given", "charge": 0}, "method": {"name": "r²SCAN supercell, relaxed in a fixed cell", "program": "dft", "known_error": "It wasn't checked against measurement; in our tests larger cells changed it by up to 0.52 eV, and may change it by more where the two atoms aren't neighbours or leave their sites."}, "notes": ["Two nearby atoms of unlike elements, from among Ge and Li, were exchanged in a supercell of 108 atoms that repeats every 9.8 Å, and all atoms were relaxed in the fixed cell.", "Only the neutral defect was calculated, though in a crystal with a gap a charged one may cost less.", "An element's sites are numbered in the order in which the structure lists them.", "The remaining notes are on the crystal's structure and ground state.", "The gap in r²SCAN is typically 20 to 30% too narrow, by our tests."], "caution": "The crystal's structure or ground state is in some doubt; see the notes after the results.", "values": {"energy_to_exchange_two_nearby_atoms_eV": 4.02}, "structure": {"cell": {"a": 7.754, "b": 7.307, "c": 6.038}, "sites": [["Li", "8e", 0.1612, 0, 0], ["Li", "8g", 0.1474, 0.2721, 0.25], ["Ge", "4c", 0, 0.6601, 0.25], ["O", "8f", 0, 0.2042, 0.5067], ["O", "8g", 0.1951, 0.5366, 0.25]], "relaxed_in": "r²SCAN", "starting_structure": "a measured one from the Crystallography Open Database"}, "ground_state": {"method": "r²SCAN", "program": "dft", "energy_above_hull_meV_per_atom": 0, "magnetic_order": "none"}, "notes_on_the_results": {"notes": ["The cheapest pair is Ge–Li2 (2.85 Å), whose exchange takes 4.02 eV.", "The exchanged Ge ends 1.3 Å from the site that it was given, so the energy is that of what the swap turns into, and not of a plain pair of antisites. The distances that shorten by 0.4 Å or more, to under 3.6 Å, are 1 Ge–Li from 2.85 to 2.24 Å, 2 Ge–O from 3.11 to 1.78 Å, 1 Li–Li from 3.06 to 2.50 Å, 2 Ge–Li from 4.57 to 3.34 Å, 2 Li–O from 3.67 to 3.26 Å, 1 Li–O from 3.91 to 3.43 Å and 2 more, which may include new bonds. One Ge atom moves by 1.3 Å.", "The crystal's gap in r²SCAN is 5.04 eV, and the swap leaves 6.0 electrons in it, about 1.0 eV above the valence band, and 2.0 empty states in it, about 4.5 eV above the valence band.", "A learned potential (PET-OMat) gave DFT its first guesses, and found no other low minimum by pushing the atoms around this pair, leaving aside any in which it goes back. Also relaxed: Ge–Li1 (3.25 Å), 0.25 eV higher; Ge–Li2 (3.06 Å), 0.79 eV higher. Further pairs were relaxed only with that potential, which puts Ge–Li2 (3.27 Å) and Ge–Li1 (3.16 Å) higher, though it can misrank them.", "The remaining notes are on the crystal's structure and ground state.", "Learned potentials relaxed some other structures of this formula and put them higher, and DFT didn't calculate them, so one may still be lower."]}, "run_times": {"this_property": ["The learned potential PET-OMat, relaxations of a supercell with an antisite pair (108 atoms, 5 defect positions): 3.9 min on 16 vCPUs (AMD EPYC).", "r²SCAN relaxation in a fixed cell, 4 runs (108 atoms, 9 k-points): from 36 s to 60 s (both of those: 6 steps) on 16 vCPUs (Intel Xeon), summing to 3.0 min.", "r²SCAN single point, 7 runs (108 atoms): from 39 s to 58 s (both of those: 9 k-points, spin-polarised) on 16 vCPUs (Intel Xeon), summing to 5.6 min.", "r²SCAN single point, 2 runs (18 atoms): 6 s (54 k-points) and 7 s (108 k-points) on 4 vCPUs (Intel Xeon).", "Together these used 3.3 vCPU-hours.", "Its runs, timed or not, include those on the perfect crystal."]}}